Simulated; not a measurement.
{"formula": "V0.5Cr1.5O3", "space_group": "R-3c", "property": "random alloy", "of": {"alloy": "(V1-xCrx)2O3", "x": 0.75}, "method": {"name": "r²SCAN+U (U = 1 eV on Cr and 1 eV on V) on a special quasirandom cell of 60 atoms, at 0 K and without the entropy of mixing; the gap is HSE06's without spin–orbit coupling, from that cell's highest filled level to its lowest empty one", "program": "The DFT code, and icet 4.0 for the arrangement", "known_error": "In our tests on 44 magnetic insulators of 3d metals, HSE06 missed the measured gap, mostly an edge of absorption, by 0.7 eV on average, and was usually too wide."}, "notes": ["The gap is that of one small arrangement, whose outermost levels may lie on a few atoms, so it can differ in a larger cell.", "r²SCAN+U can choose the wrong magnetic order for an end member, or give one to a crystal that really has none.", "The distances are means over each shared site's 6 nearest atoms.", "The formation energy is relative to Cr's fitted energy, V's fitted energy and O₂'s fitted energy."], "structure": {"cell": {"a": 4.983, "c": 13.71}, "sites": [[{"V": 0.25, "Cr": 0.75}, "12c", 0, 0, 0.1516], ["O", "18e", 0.3053, 0, 0.25]], "relaxed_in": "r²SCAN+U", "starting_structure": "one between the relaxed V2O3 and Cr2O3, both begun in the structure of V2O3, which is a measured one from the Crystallography Open Database"}, "values": {"band_gap_eV": 2.8, "mixing_energy_meV_per_atom": 5.6, "interaction_parameter_eV_per_shared_site": 0.075, "formation_energy_eV_per_atom": -2.405, "net_spin_moment_μB_per_atom": 0.0, "mean_sizes_of_spin_moments_in_atomic_spheres_μB": {"Cr": 2.4, "V": 1.47}, "density_g_per_cm3": 5.12, "volume_Å3_per_atom": 9.83, "volume_above_vegards_law_percent": 0.1, "mean_nearest_neighbour_distances_Å": {"V–O": 2.02, "Cr–O": 2.0}}, "ground_state": {"method": "r²SCAN+U", "program": "dft", "energy_above_hull_meV_per_atom": 6}, "notes_on_the_results": {"notes": ["The cell's spins were started in the antiferromagnetic order that was found for Cr2O3, with its ions' orbitals filled as in the end members. No other start was tried, so a lower state may exist, and a real alloy's spins may be disordered. The mixing energy is taken from each end member's own lowest state, which for V2O3 is antiferromagnetic.", "The search for the arrangement kept half of the Cr atoms on the sites of each direction of spin, as a random alloy has them on average.", "The structure is the supercell's average, in V2O3's symmetry, and the atoms lie up to 0.05 Å from its sites. A learned potential took the relaxation's first steps, and DFT finished it."]}, "run_times": {"this_property": ["r²SCAN+U single point, 13 runs: from 5 s (10 atoms, 320 k-points, light settings) to 16 s (10 atoms, 108 k-points, spin-polarised) on 4 vCPUs, summing to 2.4 min.", "r²SCAN+U single point, 13 runs (spin-polarised): from 6 s (20 atoms, 200 k-points, light settings) to 8.1 min (60 atoms, 72 k-points) on 16 vCPUs, summing to 11 min.", "r²SCAN+U search for the lowest filling of the orbitals, 3 runs (spin-polarised, light settings): from 11 s (20 atoms, 18 k-points) to 63 s (10 atoms, 3×3×3 k-mesh) on 4 vCPUs, summing to 97 s.", "r²SCAN+U relaxation (10 atoms, 432 k-points, spin-polarised, 5 steps): 16 s on 4 vCPUs (Intel Xeon 6975P-C).", "r²SCAN+U relaxation, 5 runs (spin-polarised): from 18 s (20 atoms, 90 k-points, 10 steps) to 6.2 min (60 atoms, 36 k-points, 5 steps) on 16 vCPUs, summing to 7.9 min.", "r²SCAN+U single point with band energies, 7 runs (spin-polarised): from 7 s (20 atoms, 200 k-points, bands at 8 k-points) to 20 min (60 atoms, 72 k-points, bands at 85 k-points) on 16 vCPUs, summing to 27 min.", "The learned potential PET-OMat, first guess at the structure, which DFT may not use (20 atoms): 7 s on 4 vCPUs (AMD EPYC).", "r²SCAN+U single point, 15 runs: from 14 s (20 atoms, 60 k-points, light settings) to 42 s (20 atoms, 60 k-points, spin-polarised, light settings) on 4 vCPUs (Intel Xeon), summing to 6.8 min.", "r²SCAN+U single point, 23 runs (spin-polarised): from 8 s (20 atoms, 72 k-points, light settings) to 41 s (20 atoms, 200 k-points) on 16 vCPUs (Intel Xeon), summing to 6.5 min.", "r²SCAN+U relaxation, 6 runs (20 atoms, spin-polarised): from 10 s to 36 s (both of those: 60 k-points, 6 steps) on 16 vCPUs (Intel Xeon), summing to 2.0 min.", "r²SCAN+U single point with band energies (10 atoms, 432 k-points, bands at 92 k-points, spin-polarised): 17 s on 16 vCPUs (Intel Xeon).", "r²SCAN+U single point with band energies (10 atoms, 432 k-points, bands at 40 k-points, spin-polarised): 25 s on 4 vCPUs (Intel Xeon).", "The learned potential PET-OMat, relaxations of the shaken end members, with the choice of their supercell (60 atoms): 24 s on 4 vCPUs (AMD EPYC).", "icet and the learned potential PET-OMat, search for a special quasirandom structure, and its relaxation to start DFT from, 2 runs (60 atoms): 28 to 35 s each on 4 vCPUs (AMD EPYC).", "HSE06 single point with band energies (60 atoms, 12 k-points, bands at 2 k-points, spin-polarised): 5.2 min on 32 vCPUs (Intel Xeon).", "Together these used 18 vCPU-hours.", "Its runs, timed or not, include those on its pure end members."]}}